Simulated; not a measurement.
{"formula": "Sc3Zn8Al", "space_group": "R3m", "property": "electric field gradients and quadrupole couplings", "method": {"name": "r²SCAN", "program": "dft", "known_error": "In our tests on 74 crystals, none a known magnet or with a U, 83 quadrupole couplings lay typically 10% from the measured ones, but small ones can be far off, and in four salts with nearly degenerate d orbitals Fe's Mössbauer splittings were mostly 1.6 to 3 times too large."}, "notes": ["The gradients are for atoms at rest. Vzz is the tensor's principal value of largest size. A coupling is the size of eQVzz/h, for the isotope's tabulated quadrupole moment Q (Stone, IAEA, INDC(NDS)-0833, 2021). A site's number counts its element's sites in the structure's order.", "The gradients are those of the magnetic state, whose order, uneven filling of the orbitals or slight distortion can give a site a gradient or an asymmetry that the structure's symmetry forbids. Where it makes a site's atoms differ, the largest is given. An NQR line leaves out the hyperfine field of that order, which would split it."], "caution": "Some of these results are doubtful; see the notes after them.", "structure": {"cell": {"a": 5.175, "c": 25.111}, "sites": [["Sc", "3a", 0, 0, 0], ["Sc", "3a", 0, 0, 0.1258], ["Sc", "3a", 0, 0, 0.5051], ["Zn", "3a", 0, 0, 0.3151], ["Zn", "3a", 0, 0, 0.8136], ["Zn", "9b", 0.1655, 0.8345, 0.3975], ["Zn", "9b", 0.1662, 0.8338, 0.8973], ["Al", "3a", 0, 0, 0.6292]], "relaxed_in": "r²SCAN", "starting_structure": "a calculated one from the Alexandria database"}, "values": {"sites": {"Sc1": {"Vzz_1e21_V_per_m2": -0.42, "asymmetry": 0.0, "isotope": "45Sc", "quadrupole_coupling_size_MHz": 2.25, "highest_NQR_line_MHz": 0.483}, "Sc2": {"Vzz_1e21_V_per_m2": null}, "Sc3": {"Vzz_1e21_V_per_m2": 1.32, "asymmetry": 0.0, "isotope": "45Sc", "quadrupole_coupling_size_MHz": 7.04, "highest_NQR_line_MHz": 1.51}, "Zn1": {"Vzz_1e21_V_per_m2": -1.11, "asymmetry": 0.0, "isotope": "67Zn", "quadrupole_coupling_size_MHz": 3.27, "highest_NQR_line_MHz": 0.982}, "Zn2": {"Vzz_1e21_V_per_m2": 2.74, "asymmetry": 0.0, "isotope": "67Zn", "quadrupole_coupling_size_MHz": 8.08, "highest_NQR_line_MHz": 2.42}, "Zn3": {"Vzz_1e21_V_per_m2": -3.09, "asymmetry": 0.76, "isotope": "67Zn", "quadrupole_coupling_size_MHz": 9.1, "highest_NQR_line_MHz": 2.51}, "Zn4": {"Vzz_1e21_V_per_m2": -2.72, "asymmetry": 0.36, "isotope": "67Zn", "quadrupole_coupling_size_MHz": 8.02, "highest_NQR_line_MHz": 2.35}, "Al": {"Vzz_1e21_V_per_m2": -0.54, "asymmetry": 0.0, "Vzz_axis": "along c (towards a neighbouring Sc)", "isotope": "27Al", "quadrupole_coupling_size_MHz": 1.9, "highest_NQR_line_MHz": 0.571}}}, "ground_state": {"method": "r²SCAN", "program": "dft", "energy_above_hull_meV_per_atom": 83, "magnetic_order": "ferromagnetic", "kind_of_order_is_decided_in_this_method": false}, "notes_on_the_results": {"notes": ["In 10²¹ V/m², Vzz comes out as +0.31 (asymmetry 0.00) at Sc2. That isn't given as a value, since it changes much with the k-points.", "By Löwdin's projections, Al's p orbital along the axis of Vzz holds 1.08 electrons, and the two across it 1.04 each on average. These counts move charge from anions to cations, so they compare only between sites with like neighbours, and to about 0.03 electron. In our tests an imbalance of under 0.2 electron followed the gradient poorly.", "At Sc1, Sc3, Zn1, Zn2, Zn3 and Zn4, a coarser mesh of k-points may change the gradient by up to a quarter, or by 0.04 × 10²¹ V/m² where it is small.", "The remaining notes are on the crystal's structure and ground state.", "The magnetic order is undecided, since a rougher run with opposed spins, which are slight within the atomic spheres, ended near or below parallel spins and wasn't followed up. DFT often gives a metal weak moments that the real one lacks, so this one's may not be real."]}, "run_times": {"this_property": ["r²SCAN single point with electric field gradients, 2 runs (12 atoms, spin-polarised): 36 s (500 k-points) and 1.8 min (1,323 k-points) on 16 vCPUs.", "r²SCAN single point (12 atoms, 500 k-points, spin-polarised): 73 s on 16 vCPUs (Intel Xeon).", "Together these used 58 vCPU-minutes."]}}